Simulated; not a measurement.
{"material": "amorphous Zr₀.₈Ge₀.₂O₂ on 4H-SiC", "family": "amorphous insulators on GaN and silicon carbide", "design": {"channel": "4H-SiC", "host": "Zr", "guest": "Ge", "share": 0.2, "nitrogen": 0}, "what": "one periodic stack of amorphous Zr₀.₈Ge₀.₂O₂ and 4H-SiC(0001), with two interfaces", "formula": "Zr24C120Ge6H24O72Si120", "method": "Quenched from the melt with the learned potential PET-MAD, and partly relaxed in r²SCAN with the channel's inner planes held. The barriers use this stack's line-up, HSE06 edges for the channel, and dielectric-dependent PBE0 edges for the vibrating glass. The channel is two mirrored halves, whose backs are capped with hydrogen and face each other across a gap.", "check_against_measurements": {"summary": "Barriers for holes were compared with 18 photoemission values from three groups, mostly of simple oxides on GaN. A change of insulator within one group's values was 0.63 eV off, against 1.03 eV for predicting no change, but among the metal oxides alone it was hardly better than predicting no change. Barriers for electrons failed the same check (1.6 eV off, no better than no change), and oxynitrides, the interface's own dipole and the other properties are unchecked.", "properties": {"barrier for holes": {"bar": "missed, with an error in a change of 0.63 eV, where 0.5 was allowed and predicting no change gives 1.03", "least_change_taken_as_resolved": "0.65 eV"}}, "failed": {"barrier for electrons": "an error in a change of 1.63 eV, against a bar of 0.50 and 1.60 for predicting no change"}}, "known_limit": "Against 12 measured cases on GaN and SiC, ten of this method's conduction edges were within about 0.8 eV, as often high as low. MgO's was about 3 eV too low, and that of an oxide of Al and Ti 1.5 eV too high. So a change in the barrier for electrons between insulators was no better than predicting none.", "caveats": ["By our own rule, a cell is partly crystallised if its cations' strongest Bragg peak is over half a perfect crystal's. Glassy ones have 0.15 to 0.4 of it, and some lie between.", "The hybrid's gaps of these glasses can miss those of real films by about 2 eV either way. Silica's is 9.9 eV against a measured 8.9 (Afanas'ev and Stesmans, 2000), and MgO's barriers on GaN are 2.3 eV for holes and 0.1 for electrons, against a measured 1.2 and 2.8 (Supardan and colleagues, 2019)."], "quench_ps": 13.8, "partly_crystallised": false, "strongest_bragg_peak_of_the_cations": 0.293, "barriers_ev": {"electrons": 1.651, "holes": 1.055}, "r2scan_gap_at_one_k_point_ev": 0.001, "largest_force_left_ev_angstrom": 0.074, "structure_from_learned_potential": {"lattice_angstrom": [[9.228, 5.328, 0.0], [-9.228, 5.328, 0.0], [0.0, 0.0, 43.631]], "sites_fractional": [["Si", 0.9931, 0.4986, 0.6296], ["Si", 0.1622, 0.8328, 0.6277], ["Si", 0.9951, 0.0042, 0.6272], ["Si", 0.1639, 0.3356, 0.628], ["Si", 0.3292, 0.6689, 0.6292], ["Si", 0.331, 0.1674, 0.6286], ["Si", 0.497, 0.5029, 0.6262], ["Si", 0.6627, 0.8365, 0.6297], ["Si", 0.4943, 0.0015, 0.6305], ["Si", 0.6632, 0.3391, 0.6286], ["Si", 0.8257, 0.6667, 0.6276], ["Si", 0.8317, 0.1697, 0.6281], ["C", 0.1613, 0.6656, 0.6142], ["C", 0.3296, 0.0001, 0.6138], ["C", 0.1648, 0.1689, 0.6136], ["C", 0.3298, 0.5025, 0.6138], ["C", 0.4962, 0.8362, 0.6147], ["C", 0.4963, 0.3346, 0.6131], ["C", 0.6624, 0.6702, 0.6129], ["C", 0.8288, 0.0015, 0.6134], ["C", 0.6625, 0.1691, 0.6154], ["C", 0.8299, 0.5016, 0.6135], ["C", 0.9956, 0.8349, 0.6142], ["C", 0.9982, 0.3356, 0.6136], ["Si", 0.1656, 0.6662, 0.5709], ["Si", 0.3331, 0.9999, 0.5707], ["Si", 0.1665, 0.1671, 0.5705], ["Si", 0.3326, 0.5006, 0.5705], ["Si", 0.4994, 0.8341, 0.5712], ["Si", 0.4995, 0.3332, 0.5703], ["Si", 0.666, 0.6676, 0.5703], ["Si", 0.8322, 0.0, 0.5705], ["Si", 0.6656, 0.1669, 0.5713], ["Si", 0.8328, 0.4999, 0.5706], ["Si", 0.9993, 0.8336, 0.5706], ["Si", 0.9998, 0.3339, 0.5706], ["C", 0.1667, 0.5, 0.5561], ["C", 0.3333, 0.8333, 0.5561], ["C", 0.1667, 1.0, 0.5561], ["C", 0.3333, 0.3333, 0.5561], ["C", 0.5, 0.6667, 0.5561], ["C", 0.5, 0.1667, 0.5561], ["C", 0.6667, 0.5, 0.5561], ["C", 0.8333, 0.8333, 0.5561], ["C", 0.6667, 1.0, 0.5561], ["C", 0.8333, 0.3333, 0.5561], ["C", 0.0, 0.6667, 0.5561], ["C", 0.0, 0.1667, 0.5561], ["Si", 0.1667, 0.5, 0.5127], ["Si", 0.3333, 0.8333, 0.5127], ["Si", 0.1667, 1.0, 0.5127], ["Si", 0.3333, 0.3333, 0.5127], ["Si", 0.5, 0.6667, 0.5127], ["Si", 0.5, 0.1667, 0.5127], ["Si", 0.6667, 0.5, 0.5127], ["Si", 0.8333, 0.8333, 0.5127], ["Si", 0.6667, 1.0, 0.5127], ["Si", 0.8333, 0.3333, 0.5127], ["Si", 0.0, 0.6667, 0.5127], ["Si", 0.0, 0.1667, 0.5127], ["C", 0.1667, 0.6667, 0.4982], ["C", 0.3333, 0.0, 0.4982], ["C", 0.1667, 0.1667, 0.4982], ["C", 0.3333, 0.5, 0.4982], ["C", 0.5, 0.8333, 0.4982], ["C", 0.5, 0.3333, 0.4982], ["C", 0.6667, 0.6667, 0.4982], ["C", 0.8333, 0.0, 0.4982], ["C", 0.6667, 0.1667, 0.4982], ["C", 0.8333, 0.5, 0.4982], ["C", 0.0, 0.8333, 0.4982], ["C", 0.0, 0.3333, 0.4982], ["Si", 0.1667, 0.6667, 0.455], ["Si", 0.3333, 0.0, 0.455], ["Si", 0.1667, 0.1667, 0.455], ["Si", 0.3333, 0.5, 0.455], ["Si", 0.5, 0.8333, 0.455], ["Si", 0.5, 0.3333, 0.455], ["Si", 0.6667, 0.6667, 0.455], ["Si", 0.8333, 0.0, 0.455], ["Si", 0.6667, 0.1667, 0.455], ["Si", 0.8333, 0.5, 0.455], ["Si", 0.0, 0.8333, 0.455], ["Si", 0.0, 0.3333, 0.455], ["C", 1.0, 0.5, 0.4407], ["C", 0.1667, 0.8333, 0.4407], ["C", 0.0, 0.0, 0.4407], ["C", 0.1667, 0.3333, 0.4407], ["C", 0.3333, 0.6667, 0.4407], ["C", 0.3333, 0.1667, 0.4407], ["C", 0.5, 0.5, 0.4407], ["C", 0.6667, 0.8333, 0.4407], ["C", 0.5, 1.0, 0.4407], ["C", 0.6667, 0.3333, 0.4407], ["C", 0.8333, 0.6667, 0.4407], ["C", 0.8333, 0.1667, 0.4407], ["Si", 1.0, 0.5, 0.3973], ["Si", 0.1667, 0.8333, 0.3973], ["Si", 0.0, 0.0, 0.3973], ["Si", 0.1667, 0.3333, 0.3973], ["Si", 0.3333, 0.6667, 0.3973], ["Si", 0.3333, 0.1667, 0.3973], ["Si", 0.5, 0.5, 0.3973], ["Si", 0.6667, 0.8333, 0.3973], ["Si", 0.5, 1.0, 0.3973], ["Si", 0.6667, 0.3333, 0.3973], ["Si", 0.8333, 0.6667, 0.3973], ["Si", 0.8333, 0.1667, 0.3973], ["C", 0.1667, 0.6667, 0.3828], ["C", 0.3333, 0.0, 0.3828], ["C", 0.1667, 0.1667, 0.3828], ["C", 0.3333, 0.5, 0.3828], ["C", 0.5, 0.8333, 0.3828], ["C", 0.5, 0.3333, 0.3828], ["C", 0.6667, 0.6667, 0.3828], ["C", 0.8333, 0.0, 0.3828], ["C", 0.6667, 0.1667, 0.3828], ["C", 0.8333, 0.5, 0.3828], ["C", 0.0, 0.8333, 0.3828], ["C", 0.0, 0.3333, 0.3828], ["H", 0.1667, 0.6667, 0.3583], ["H", 0.3333, 0.0, 0.3583], ["H", 0.1667, 0.1667, 0.3583], ["H", 0.3333, 0.5, 0.3583], ["H", 0.5, 0.8333, 0.3583], ["H", 0.5, 0.3333, 0.3583], ["H", 0.6667, 0.6667, 0.3583], ["H", 0.8333, 0.0, 0.3583], ["H", 0.6667, 0.1667, 0.3583], ["H", 0.8333, 0.5, 0.3583], ["H", 0.0, 0.8333, 0.3583], ["H", 0.0, 0.3333, 0.3583], ["Si", 0.0056, 0.5038, 0.9998], ["Si", 0.1681, 0.8357, 0.0005], ["Si", 0.0023, 0.003, 0.0], ["Si", 0.1699, 0.335, 0.9987], ["Si", 0.3358, 0.6729, 0.9991], ["Si", 0.3355, 0.168, 0.0027], ["Si", 0.5035, 0.5033, 0.9989], ["Si", 0.6683, 0.8373, 0.9999], ["Si", 0.5029, 0.0054, 0.9989], ["Si", 0.6695, 0.3353, 0.9993], ["Si", 0.8354, 0.6712, 0.9992], ["Si", 0.8384, 0.1717, 0.0], ["C", 0.1693, 0.6699, 0.0149], ["C", 0.3361, 0.0009, 0.0152], ["C", 0.1673, 0.1693, 0.0151], ["C", 0.3354, 0.5031, 0.0132], ["C", 0.5026, 0.8381, 0.0142], ["C", 0.504, 0.3375, 0.0147], ["C", 0.6684, 0.6702, 0.0142], ["C", 0.8352, 0.003, 0.0145], ["C", 0.6699, 0.1696, 0.0143], ["C", 0.8361, 0.5037, 0.0134], ["C", 0.0008, 0.8361, 0.0148], ["C", 0.0044, 0.3363, 0.0145], ["Si", 0.1672, 0.6671, 0.0576], ["Si", 0.334, 0.9996, 0.0578], ["Si", 0.1662, 0.1672, 0.0578], ["Si", 0.3335, 0.5004, 0.0569], ["Si", 0.5004, 0.8343, 0.0573], ["Si", 0.5012, 0.3346, 0.0576], ["Si", 0.6669, 0.6673, 0.0573], ["Si", 0.8335, 0.0004, 0.0575], ["Si", 0.6671, 0.1669, 0.0573], ["Si", 0.8338, 0.5007, 0.057], ["Si", 0.9999, 0.8337, 0.0576], ["Si", 0.001, 0.3338, 0.0574], ["C", 0.1667, 0.5, 0.072], ["C", 0.3333, 0.8333, 0.072], ["C", 0.1667, 1.0, 0.072], ["C", 0.3333, 0.3333, 0.072], ["C", 0.5, 0.6667, 0.072], ["C", 0.5, 0.1667, 0.072], ["C", 0.6667, 0.5, 0.072], ["C", 0.8333, 0.8333, 0.072], ["C", 0.6667, 1.0, 0.072], ["C", 0.8333, 0.3333, 0.072], ["C", 0.0, 0.6667, 0.072], ["C", 0.0, 0.1667, 0.072], ["Si", 0.1667, 0.5, 0.1154], ["Si", 0.3333, 0.8333, 0.1154], ["Si", 0.1667, 1.0, 0.1154], ["Si", 0.3333, 0.3333, 0.1154], ["Si", 0.5, 0.6667, 0.1154], ["Si", 0.5, 0.1667, 0.1154], ["Si", 0.6667, 0.5, 0.1154], ["Si", 0.8333, 0.8333, 0.1154], ["Si", 0.6667, 1.0, 0.1154], ["Si", 0.8333, 0.3333, 0.1154], ["Si", 0.0, 0.6667, 0.1154], ["Si", 0.0, 0.1667, 0.1154], ["C", 0.1667, 0.6667, 0.1299], ["C", 0.3333, 0.0, 0.1299], ["C", 0.1667, 0.1667, 0.1299], ["C", 0.3333, 0.5, 0.1299], ["C", 0.5, 0.8333, 0.1299], ["C", 0.5, 0.3333, 0.1299], ["C", 0.6667, 0.6667, 0.1299], ["C", 0.8333, 0.0, 0.1299], ["C", 0.6667, 0.1667, 0.1299], ["C", 0.8333, 0.5, 0.1299], ["C", 0.0, 0.8333, 0.1299], ["C", 0.0, 0.3333, 0.1299], ["Si", 0.1667, 0.6667, 0.1731], ["Si", 0.3333, 0.0, 0.1731], ["Si", 0.1667, 0.1667, 0.1731], ["Si", 0.3333, 0.5, 0.1731], ["Si", 0.5, 0.8333, 0.1731], ["Si", 0.5, 0.3333, 0.1731], ["Si", 0.6667, 0.6667, 0.1731], ["Si", 0.8333, 0.0, 0.1731], ["Si", 0.6667, 0.1667, 0.1731], ["Si", 0.8333, 0.5, 0.1731], ["Si", 0.0, 0.8333, 0.1731], ["Si", 0.0, 0.3333, 0.1731], ["C", 1.0, 0.5, 0.1874], ["C", 0.1667, 0.8333, 0.1874], ["C", 0.0, 0.0, 0.1874], ["C", 0.1667, 0.3333, 0.1874], ["C", 0.3333, 0.6667, 0.1874], ["C", 0.3333, 0.1667, 0.1874], ["C", 0.5, 0.5, 0.1874], ["C", 0.6667, 0.8333, 0.1874], ["C", 0.5, 1.0, 0.1874], ["C", 0.6667, 0.3333, 0.1874], ["C", 0.8333, 0.6667, 0.1874], ["C", 0.8333, 0.1667, 0.1874], ["Si", 1.0, 0.5, 0.2308], ["Si", 0.1667, 0.8333, 0.2308], ["Si", 0.0, 0.0, 0.2308], ["Si", 0.1667, 0.3333, 0.2308], ["Si", 0.3333, 0.6667, 0.2308], ["Si", 0.3333, 0.1667, 0.2308], ["Si", 0.5, 0.5, 0.2308], ["Si", 0.6667, 0.8333, 0.2308], ["Si", 0.5, 1.0, 0.2308], ["Si", 0.6667, 0.3333, 0.2308], ["Si", 0.8333, 0.6667, 0.2308], ["Si", 0.8333, 0.1667, 0.2308], ["C", 0.1667, 0.6667, 0.2453], ["C", 0.3333, 0.0, 0.2453], ["C", 0.1667, 0.1667, 0.2453], ["C", 0.3333, 0.5, 0.2453], ["C", 0.5, 0.8333, 0.2453], ["C", 0.5, 0.3333, 0.2453], ["C", 0.6667, 0.6667, 0.2453], ["C", 0.8333, 0.0, 0.2453], ["C", 0.6667, 0.1667, 0.2453], ["C", 0.8333, 0.5, 0.2453], ["C", 0.0, 0.8333, 0.2453], ["C", 0.0, 0.3333, 0.2453], ["H", 0.1667, 0.6667, 0.2698], ["H", 0.3333, 0.0, 0.2698], ["H", 0.1667, 0.1667, 0.2698], ["H", 0.3333, 0.5, 0.2698], ["H", 0.5, 0.8333, 0.2698], ["H", 0.5, 0.3333, 0.2698], ["H", 0.6667, 0.6667, 0.2698], ["H", 0.8333, 0.0, 0.2698], ["H", 0.6667, 0.1667, 0.2698], ["H", 0.8333, 0.5, 0.2698], ["H", 0.0, 0.8333, 0.2698], ["H", 0.0, 0.3333, 0.2698], ["O", 0.4586, 0.0132, 0.8387], ["O", 0.5174, 0.5129, 0.9618], ["O", 0.6453, 0.2843, 0.8711], ["O", 0.2832, 0.469, 0.8097], ["Zr", 0.7879, 0.681, 0.751], ["O", 0.5232, 0.7066, 0.9102], ["O", 0.5078, 0.0131, 0.9613], ["Zr", 0.2561, 0.1165, 0.7582], ["O", 0.1586, 0.8308, 0.6655], ["O", 0.5056, 0.3629, 0.7098], ["Zr", 0.0391, 0.3863, 0.9288], ["O", 0.1123, 0.6471, 0.7199], ["O", 0.294, 0.9896, 0.7166], ["O", 0.1676, 0.3365, 0.6659], ["O", 0.1869, 0.9884, 0.7918], ["O", 0.471, 0.5262, 0.8529], ["O", 0.9401, 0.4303, 0.8433], ["Zr", 0.5022, 0.1688, 0.7005], ["O", 0.6614, 0.0295, 0.9148], ["O", 0.6712, 0.8435, 0.962], ["O", 0.8199, 0.4033, 0.7589], ["Zr", 0.2767, 0.5164, 0.8567], ["O", 0.6765, 0.5246, 0.8966], ["O", 0.3393, 0.3197, 0.7721], ["O", 0.3555, 0.8842, 0.8986], ["O", 0.7949, 0.5462, 0.7161], ["O", 0.6548, 0.3538, 0.6662], ["O", 0.4568, 0.2884, 0.8319], ["O", 0.8395, 0.8418, 0.9142], ["O", 0.2761, 0.2932, 0.8863], ["Zr", 0.0156, 0.8484, 0.8173], ["O", 0.6315, 0.6448, 0.7134], ["O", 0.7185, 0.8222, 0.758], ["O", 0.1828, 0.5042, 0.8993], ["O", 0.4827, 0.006, 0.668], ["Ge", 0.6691, 0.2204, 0.7603], ["O", 0.1526, 0.0135, 0.9113], ["O", 0.2949, 0.4798, 0.7321], ["O", 0.8073, 0.66, 0.6644], ["Zr", 0.1073, 0.9555, 0.695], ["Zr", 0.4886, 0.3582, 0.8745], ["O", 0.6898, 0.2841, 0.8059], ["Zr", 0.9103, 0.506, 0.7988], ["O", 0.1571, 0.8332, 0.9637], ["O", 0.8809, 0.63, 0.8381], ["O", 0.1588, 0.8736, 0.8509], ["O", 0.6627, 0.8439, 0.6665], ["O", 0.4848, 0.1714, 0.753], ["Ge", 0.3149, 0.8703, 0.8591], ["O", 0.9931, 0.666, 0.9037], ["O", 0.0102, 0.3343, 0.7263], ["O", 0.0209, 0.5005, 0.9632], ["Zr", 0.0215, 0.8244, 0.931], ["O", 0.4647, 0.8376, 0.7231], ["O", 0.0722, 0.1559, 0.7631], ["O", 0.0008, 0.0051, 0.9624], ["O", 0.6528, 0.5512, 0.784], ["Zr", 0.3322, 0.3857, 0.699], ["O", 0.8507, 0.1749, 0.9625], ["Zr", 0.8332, 0.0156, 0.9315], ["O", 0.8469, 0.1768, 0.665], ["O", 0.4981, 0.5041, 0.6639], ["Zr", 0.633, 0.2104, 0.9244], ["O", 0.1806, 0.1718, 0.7117], ["O", 0.7579, 0.123, 0.8475], ["O", 0.1711, 0.3273, 0.9608], ["Zr", 0.8575, 0.0356, 0.7732], ["Ge", 0.6602, 0.5225, 0.688], ["O", 0.6706, 0.3258, 0.9623], ["Zr", 0.2439, 0.1998, 0.931], ["O", 0.3347, 0.1658, 0.6658], ["Ge", 0.9248, 0.2612, 0.8349], ["Zr", 0.4608, 0.8364, 0.929], ["Zr", 0.1583, 0.3848, 0.7695], ["Zr", 0.2907, 0.7859, 0.6994], ["O", 0.3228, 0.6711, 0.6663], ["O", 0.691, 0.0754, 0.7713], ["O", 0.8305, 0.0287, 0.7219], ["Zr", 0.8564, 0.5169, 0.8766], ["O", 0.9784, 0.863, 0.728], ["O", 0.3437, 0.6928, 0.9624], ["O", 0.8346, 0.6833, 0.9616], ["O", 0.0895, 0.5248, 0.7839], ["O", 0.0161, 0.1766, 0.9109], ["Ge", 0.6217, 0.1713, 0.8382], ["Zr", 0.6547, 0.6518, 0.9293], ["O", 0.8467, 0.3514, 0.9106], ["O", 0.9511, 0.2481, 0.7966], ["Zr", 0.9306, 0.4642, 0.712], ["O", 0.3043, 0.7073, 0.8481], ["O", 0.6973, 0.2272, 0.7171], ["Zr", 0.98, 0.1794, 0.6968], ["O", 0.9515, 0.704, 0.7813], ["O", 0.0826, 0.2936, 0.8537], ["O", 0.9958, 0.015, 0.6649], ["Ge", 0.0921, 0.1361, 0.8706], ["O", 0.3322, 0.1652, 0.9664], ["Zr", 0.6436, 0.8409, 0.7131], ["O", 0.9777, 0.4866, 0.6665], ["O", 0.4573, 0.236, 0.9142], ["O", 0.8992, 0.9418, 0.8101], ["Zr", 0.4674, 0.4453, 0.8056]]}, "structure_after_r2scan": {"lattice_angstrom": [[9.228, 5.328, 0.0], [-9.228, 5.328, 0.0], [0.0, 0.0, 43.631]], "sites_fractional": [["Si", 0.9948, 0.4968, 0.63], ["Si", 0.1635, 0.8309, 0.6278], ["Si", 0.9967, 0.0013, 0.6273], ["Si", 0.1654, 0.3334, 0.6283], ["Si", 0.3304, 0.6669, 0.6291], ["Si", 0.3332, 0.1667, 0.6288], ["Si", 0.4983, 0.5005, 0.6267], ["Si", 0.6645, 0.8347, 0.6301], ["Si", 0.4958, 0.9997, 0.6303], ["Si", 0.6645, 0.3366, 0.6286], ["Si", 0.8274, 0.6647, 0.6278], ["Si", 0.8329, 0.1673, 0.6282], ["C", 0.1617, 0.6633, 0.6141], ["C", 0.3299, 0.9978, 0.6137], ["C", 0.1652, 0.1662, 0.6136], ["C", 0.3306, 0.5, 0.6139], ["C", 0.4969, 0.8336, 0.6146], ["C", 0.4973, 0.3326, 0.613], ["C", 0.6628, 0.6677, 0.6132], ["C", 0.8294, 0.9988, 0.6135], ["C", 0.6633, 0.1665, 0.6152], ["C", 0.8308, 0.4992, 0.6135], ["C", 0.996, 0.8321, 0.6141], ["C", 0.9987, 0.3331, 0.6137], ["Si", 0.166, 0.6661, 0.571], ["Si", 0.3335, 0.0001, 0.5708], ["Si", 0.1671, 0.1671, 0.5706], ["Si", 0.3331, 0.5004, 0.5707], ["Si", 0.5001, 0.8341, 0.5713], ["Si", 0.4999, 0.3333, 0.5704], ["Si", 0.6665, 0.6676, 0.5705], ["Si", 0.8327, 0.9999, 0.5707], ["Si", 0.6661, 0.1668, 0.5713], ["Si", 0.8335, 0.5001, 0.5707], ["Si", 0.9996, 0.8333, 0.5707], ["Si", 0.0004, 0.334, 0.5708], ["C", 0.1667, 0.5, 0.5561], ["C", 0.3333, 0.8333, 0.5561], ["C", 0.1667, 1.0, 0.5561], ["C", 0.3333, 0.3333, 0.5561], ["C", 0.5, 0.6667, 0.5561], ["C", 0.5, 0.1667, 0.5561], ["C", 0.6667, 0.5, 0.5561], ["C", 0.8333, 0.8333, 0.5561], ["C", 0.6667, 1.0, 0.5561], ["C", 0.8333, 0.3333, 0.5561], ["C", 0.0, 0.6667, 0.5561], ["C", 0.0, 0.1667, 0.5561], ["Si", 0.1667, 0.5, 0.5127], ["Si", 0.3333, 0.8333, 0.5127], ["Si", 0.1667, 1.0, 0.5127], ["Si", 0.3333, 0.3333, 0.5127], ["Si", 0.5, 0.6667, 0.5127], ["Si", 0.5, 0.1667, 0.5127], ["Si", 0.6667, 0.5, 0.5127], ["Si", 0.8333, 0.8333, 0.5127], ["Si", 0.6667, 1.0, 0.5127], ["Si", 0.8333, 0.3333, 0.5127], ["Si", 0.0, 0.6667, 0.5127], ["Si", 0.0, 0.1667, 0.5127], ["C", 0.1667, 0.6667, 0.4982], ["C", 0.3333, 0.0, 0.4982], ["C", 0.1667, 0.1667, 0.4982], ["C", 0.3333, 0.5, 0.4982], ["C", 0.5, 0.8333, 0.4982], ["C", 0.5, 0.3333, 0.4982], ["C", 0.6667, 0.6667, 0.4982], ["C", 0.8333, 0.0, 0.4982], ["C", 0.6667, 0.1667, 0.4982], ["C", 0.8333, 0.5, 0.4982], ["C", 0.0, 0.8333, 0.4982], ["C", 0.0, 0.3333, 0.4982], ["Si", 0.1667, 0.6667, 0.455], ["Si", 0.3333, 0.0, 0.455], ["Si", 0.1667, 0.1667, 0.455], ["Si", 0.3333, 0.5, 0.455], ["Si", 0.5, 0.8333, 0.455], ["Si", 0.5, 0.3333, 0.455], ["Si", 0.6667, 0.6667, 0.455], ["Si", 0.8333, 0.0, 0.455], ["Si", 0.6667, 0.1667, 0.455], ["Si", 0.8333, 0.5, 0.455], ["Si", 0.0, 0.8333, 0.455], ["Si", 0.0, 0.3333, 0.455], ["C", 1.0, 0.5, 0.4407], ["C", 0.1667, 0.8333, 0.4407], ["C", 0.0, 0.0, 0.4407], ["C", 0.1667, 0.3333, 0.4407], ["C", 0.3333, 0.6667, 0.4407], ["C", 0.3333, 0.1667, 0.4407], ["C", 0.5, 0.5, 0.4407], ["C", 0.6667, 0.8333, 0.4407], ["C", 0.5, 1.0, 0.4407], ["C", 0.6667, 0.3333, 0.4407], ["C", 0.8333, 0.6667, 0.4407], ["C", 0.8333, 0.1667, 0.4407], ["Si", 1.0, 0.5, 0.3973], ["Si", 0.1667, 0.8333, 0.3973], ["Si", 0.0, 0.0, 0.3973], ["Si", 0.1667, 0.3333, 0.3973], ["Si", 0.3333, 0.6667, 0.3973], ["Si", 0.3333, 0.1667, 0.3973], ["Si", 0.5, 0.5, 0.3973], ["Si", 0.6667, 0.8333, 0.3973], ["Si", 0.5, 1.0, 0.3973], ["Si", 0.6667, 0.3333, 0.3973], ["Si", 0.8333, 0.6667, 0.3973], ["Si", 0.8333, 0.1667, 0.3973], ["C", 0.1667, 0.6667, 0.3828], ["C", 0.3333, 0.0, 0.3828], ["C", 0.1667, 0.1667, 0.3828], ["C", 0.3333, 0.5, 0.3828], ["C", 0.5, 0.8333, 0.3828], ["C", 0.5, 0.3333, 0.3828], ["C", 0.6667, 0.6667, 0.3828], ["C", 0.8333, 0.0, 0.3828], ["C", 0.6667, 0.1667, 0.3828], ["C", 0.8333, 0.5, 0.3828], ["C", 0.0, 0.8333, 0.3828], ["C", 0.0, 0.3333, 0.3828], ["H", 0.1667, 0.6667, 0.3583], ["H", 0.3333, 0.0, 0.3583], ["H", 0.1667, 0.1667, 0.3583], ["H", 0.3333, 0.5, 0.3583], ["H", 0.5, 0.8333, 0.3583], ["H", 0.5, 0.3333, 0.3583], ["H", 0.6667, 0.6667, 0.3583], ["H", 0.8333, 0.0, 0.3583], ["H", 0.6667, 0.1667, 0.3583], ["H", 0.8333, 0.5, 0.3583], ["H", 0.0, 0.8333, 0.3583], ["H", 0.0, 0.3333, 0.3583], ["Si", 0.0061, 0.501, 0.9994], ["Si", 0.1691, 0.8331, 0.0002], ["Si", 0.0042, 0.0008, 0.9997], ["Si", 0.1709, 0.3324, 0.9987], ["Si", 0.3363, 0.6697, 0.9991], ["Si", 0.3371, 0.1661, 0.0026], ["Si", 0.5042, 0.5003, 0.9988], ["Si", 0.6687, 0.8337, 0.9996], ["Si", 0.5039, 0.0027, 0.9986], ["Si", 0.6702, 0.3328, 0.9991], ["Si", 0.8361, 0.6681, 0.9992], ["Si", 0.8388, 0.1688, 0.9994], ["C", 0.169, 0.6666, 0.0148], ["C", 0.3362, 0.9977, 0.015], ["C", 0.168, 0.1664, 0.015], ["C", 0.3355, 0.5, 0.0132], ["C", 0.5027, 0.8348, 0.0141], ["C", 0.5041, 0.3345, 0.0147], ["C", 0.6685, 0.6669, 0.0141], ["C", 0.8354, 0.9996, 0.014], ["C", 0.67, 0.1664, 0.0141], ["C", 0.8362, 0.5005, 0.0133], ["C", 0.0011, 0.8331, 0.0145], ["C", 0.0039, 0.3328, 0.0143], ["Si", 0.1675, 0.667, 0.0574], ["Si", 0.3344, 0.9994, 0.0577], ["Si", 0.1667, 0.1671, 0.0577], ["Si", 0.3339, 0.5003, 0.0568], ["Si", 0.5009, 0.8342, 0.0572], ["Si", 0.5016, 0.3345, 0.0575], ["Si", 0.6673, 0.6671, 0.0572], ["Si", 0.834, 0.0003, 0.0572], ["Si", 0.6675, 0.1668, 0.0572], ["Si", 0.8342, 0.5005, 0.0569], ["Si", 0.0004, 0.8336, 0.0574], ["Si", 0.0012, 0.3336, 0.0573], ["C", 0.1667, 0.5, 0.072], ["C", 0.3333, 0.8333, 0.072], ["C", 0.1667, 1.0, 0.072], ["C", 0.3333, 0.3333, 0.072], ["C", 0.5, 0.6667, 0.072], ["C", 0.5, 0.1667, 0.072], ["C", 0.6667, 0.5, 0.072], ["C", 0.8333, 0.8333, 0.072], ["C", 0.6667, 1.0, 0.072], ["C", 0.8333, 0.3333, 0.072], ["C", 0.0, 0.6667, 0.072], ["C", 0.0, 0.1667, 0.072], ["Si", 0.1667, 0.5, 0.1154], ["Si", 0.3333, 0.8333, 0.1154], ["Si", 0.1667, 1.0, 0.1154], ["Si", 0.3333, 0.3333, 0.1154], ["Si", 0.5, 0.6667, 0.1154], ["Si", 0.5, 0.1667, 0.1154], ["Si", 0.6667, 0.5, 0.1154], ["Si", 0.8333, 0.8333, 0.1154], ["Si", 0.6667, 1.0, 0.1154], ["Si", 0.8333, 0.3333, 0.1154], ["Si", 0.0, 0.6667, 0.1154], ["Si", 0.0, 0.1667, 0.1154], ["C", 0.1667, 0.6667, 0.1299], ["C", 0.3333, 0.0, 0.1299], ["C", 0.1667, 0.1667, 0.1299], ["C", 0.3333, 0.5, 0.1299], ["C", 0.5, 0.8333, 0.1299], ["C", 0.5, 0.3333, 0.1299], ["C", 0.6667, 0.6667, 0.1299], ["C", 0.8333, 0.0, 0.1299], ["C", 0.6667, 0.1667, 0.1299], ["C", 0.8333, 0.5, 0.1299], ["C", 0.0, 0.8333, 0.1299], ["C", 0.0, 0.3333, 0.1299], ["Si", 0.1667, 0.6667, 0.1731], ["Si", 0.3333, 0.0, 0.1731], ["Si", 0.1667, 0.1667, 0.1731], ["Si", 0.3333, 0.5, 0.1731], ["Si", 0.5, 0.8333, 0.1731], ["Si", 0.5, 0.3333, 0.1731], ["Si", 0.6667, 0.6667, 0.1731], ["Si", 0.8333, 0.0, 0.1731], ["Si", 0.6667, 0.1667, 0.1731], ["Si", 0.8333, 0.5, 0.1731], ["Si", 0.0, 0.8333, 0.1731], ["Si", 0.0, 0.3333, 0.1731], ["C", 1.0, 0.5, 0.1874], ["C", 0.1667, 0.8333, 0.1874], ["C", 0.0, 0.0, 0.1874], ["C", 0.1667, 0.3333, 0.1874], ["C", 0.3333, 0.6667, 0.1874], ["C", 0.3333, 0.1667, 0.1874], ["C", 0.5, 0.5, 0.1874], ["C", 0.6667, 0.8333, 0.1874], ["C", 0.5, 1.0, 0.1874], ["C", 0.6667, 0.3333, 0.1874], ["C", 0.8333, 0.6667, 0.1874], ["C", 0.8333, 0.1667, 0.1874], ["Si", 1.0, 0.5, 0.2308], ["Si", 0.1667, 0.8333, 0.2308], ["Si", 0.0, 0.0, 0.2308], ["Si", 0.1667, 0.3333, 0.2308], ["Si", 0.3333, 0.6667, 0.2308], ["Si", 0.3333, 0.1667, 0.2308], ["Si", 0.5, 0.5, 0.2308], ["Si", 0.6667, 0.8333, 0.2308], ["Si", 0.5, 1.0, 0.2308], ["Si", 0.6667, 0.3333, 0.2308], ["Si", 0.8333, 0.6667, 0.2308], ["Si", 0.8333, 0.1667, 0.2308], ["C", 0.1667, 0.6667, 0.2453], ["C", 0.3333, 0.0, 0.2453], ["C", 0.1667, 0.1667, 0.2453], ["C", 0.3333, 0.5, 0.2453], ["C", 0.5, 0.8333, 0.2453], ["C", 0.5, 0.3333, 0.2453], ["C", 0.6667, 0.6667, 0.2453], ["C", 0.8333, 0.0, 0.2453], ["C", 0.6667, 0.1667, 0.2453], ["C", 0.8333, 0.5, 0.2453], ["C", 0.0, 0.8333, 0.2453], ["C", 0.0, 0.3333, 0.2453], ["H", 0.1667, 0.6667, 0.2698], ["H", 0.3333, 0.0, 0.2698], ["H", 0.1667, 0.1667, 0.2698], ["H", 0.3333, 0.5, 0.2698], ["H", 0.5, 0.8333, 0.2698], ["H", 0.5, 0.3333, 0.2698], ["H", 0.6667, 0.6667, 0.2698], ["H", 0.8333, 0.0, 0.2698], ["H", 0.6667, 0.1667, 0.2698], ["H", 0.8333, 0.5, 0.2698], ["H", 0.0, 0.8333, 0.2698], ["H", 0.0, 0.3333, 0.2698], ["O", 0.4613, 0.9936, 0.8382], ["O", 0.5167, 0.5052, 0.9617], ["O", 0.6478, 0.2698, 0.8703], ["O", 0.2861, 0.4532, 0.81], ["Zr", 0.7877, 0.6649, 0.752], ["O", 0.5213, 0.6908, 0.9101], ["O", 0.511, 0.0074, 0.961], ["Zr", 0.2574, 0.0991, 0.7587], ["O", 0.159, 0.8267, 0.6654], ["O", 0.5102, 0.3537, 0.7102], ["Zr", 0.0376, 0.3766, 0.9295], ["O", 0.1181, 0.6425, 0.7199], ["O", 0.2925, 0.9803, 0.7161], ["O", 0.1687, 0.3295, 0.6659], ["O", 0.1888, 0.9661, 0.7914], ["O", 0.4712, 0.5049, 0.8538], ["O", 0.9412, 0.4121, 0.8433], ["Zr", 0.5066, 0.1607, 0.7009], ["O", 0.6622, 0.015, 0.9146], ["O", 0.6704, 0.8355, 0.9616], ["O", 0.8214, 0.3867, 0.7585], ["Zr", 0.2792, 0.5005, 0.8572], ["O", 0.6745, 0.5064, 0.8968], ["O", 0.3448, 0.3036, 0.7723], ["O", 0.3579, 0.8695, 0.8986], ["O", 0.7975, 0.5347, 0.7162], ["O", 0.6567, 0.3483, 0.6661], ["O", 0.4539, 0.2665, 0.8322], ["O", 0.8379, 0.829, 0.9143], ["O", 0.274, 0.2741, 0.8873], ["Zr", 0.0181, 0.8286, 0.8174], ["O", 0.6357, 0.636, 0.7134], ["O", 0.719, 0.8075, 0.7581], ["O", 0.1791, 0.4873, 0.8989], ["O", 0.4818, 0.9998, 0.6677], ["Ge", 0.6711, 0.2031, 0.7602], ["O", 0.146, 0.9988, 0.9108], ["O", 0.2956, 0.4624, 0.7318], ["O", 0.8091, 0.6545, 0.6646], ["Zr", 0.101, 0.9423, 0.6958], ["Zr", 0.4865, 0.3355, 0.8748], ["O", 0.6896, 0.2637, 0.8052], ["Zr", 0.9119, 0.4858, 0.7987], ["O", 0.1586, 0.8286, 0.9634], ["O", 0.8836, 0.6121, 0.8383], ["O", 0.1617, 0.8591, 0.8514], ["O", 0.6643, 0.8389, 0.6668], ["O", 0.487, 0.1539, 0.7523], ["Ge", 0.3174, 0.8539, 0.8591], ["O", 0.9913, 0.6502, 0.9037], ["O", 0.0118, 0.3228, 0.7264], ["O", 0.02, 0.4964, 0.9628], ["Zr", 0.0193, 0.8083, 0.9306], ["O", 0.469, 0.8315, 0.7225], ["O", 0.0779, 0.1408, 0.7643], ["O", 0.0056, 0.0025, 0.9619], ["O", 0.6536, 0.5344, 0.7846], ["Zr", 0.3332, 0.3688, 0.6989], ["O", 0.8493, 0.1688, 0.9618], ["Zr", 0.8332, 0.0039, 0.9314], ["O", 0.8455, 0.1694, 0.665], ["O", 0.5001, 0.4971, 0.6643], ["Zr", 0.6321, 0.1953, 0.9258], ["O", 0.1771, 0.1576, 0.7117], ["O", 0.76, 0.1053, 0.8471], ["O", 0.1698, 0.3204, 0.9609], ["Zr", 0.8624, 0.0197, 0.7735], ["Ge", 0.6635, 0.5143, 0.6882], ["O", 0.67, 0.3216, 0.9622], ["Zr", 0.2348, 0.1832, 0.9319], ["O", 0.3378, 0.166, 0.6658], ["Ge", 0.9281, 0.2439, 0.8351], ["Zr", 0.4637, 0.8242, 0.9292], ["Zr", 0.1631, 0.3697, 0.7701], ["Zr", 0.2957, 0.7832, 0.6994], ["O", 0.3235, 0.6676, 0.666], ["O", 0.6952, 0.0577, 0.7695], ["O", 0.8412, 0.0148, 0.7217], ["Zr", 0.8543, 0.4982, 0.8766], ["O", 0.9783, 0.8481, 0.7294], ["O", 0.3424, 0.6844, 0.9623], ["O", 0.8348, 0.6768, 0.9616], ["O", 0.0914, 0.5081, 0.7833], ["O", 0.0156, 0.1664, 0.9111], ["Ge", 0.6237, 0.1534, 0.8381], ["Zr", 0.6541, 0.6369, 0.9287], ["O", 0.8454, 0.3358, 0.9107], ["O", 0.9523, 0.2327, 0.7964], ["Zr", 0.9386, 0.4586, 0.713], ["O", 0.3066, 0.6909, 0.848], ["O", 0.6989, 0.212, 0.7165], ["Zr", 0.98, 0.1715, 0.6963], ["O", 0.9511, 0.683, 0.7814], ["O", 0.0881, 0.2769, 0.8529], ["O", 0.9963, 0.0068, 0.6649], ["Ge", 0.092, 0.1195, 0.8717], ["O", 0.3357, 0.1614, 0.9662], ["Zr", 0.648, 0.8317, 0.7139], ["O", 0.9793, 0.4813, 0.6667], ["O", 0.456, 0.2124, 0.9139], ["O", 0.9034, 0.923, 0.8097], ["Zr", 0.4687, 0.4271, 0.8065]]}, "definitions": "The barrier for holes is the channel's valence edge less the insulator's, and that for electrons is the insulator's conduction edge less the channel's. By our own rule, the glass's valence edge passes over one filled level for every 20 anions, which in oxides usually puts it 0.2 to 0.7 eV under the highest, and with nitrogen can put it further. Its conduction edge passes over up to as many empty levels that are spread over fewer than ten atoms.", "run_times": ["r²SCAN and HSE06 on the channel's crystal (8 atoms): 8 s on 16 vCPUs (Intel Xeon).", "melt, quench and vibrations of the glass with PET-MAD, 6 runs (105 atoms): 1,757 to 3,074 s each on 4 vCPUs (AMD EPYC).", "r²SCAN relaxation of the glass in the DFT code, 6 runs (105 atoms): 167 to 438 s each on 16 vCPUs (AMD EPYC, Intel Xeon).", "levels of the glass in the DFT code, once with HSE06 and twice with dielectric-dependent PBE0, 6 runs (105 atoms): 314 to 462 s each on 16 vCPUs (AMD EPYC, Intel Xeon).", "melt and quench of the insulator on the channel with PET-MAD, 10 runs (270 atoms): 740 to 2,400 s each on 16 vCPUs (AMD EPYC, Intel Xeon).", "r²SCAN relaxation of the stack in the DFT code, 10 runs (366 atoms): 215 to 810 s each on 16 vCPUs (AMD EPYC, Intel Xeon)."]}